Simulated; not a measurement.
{"title": "Selective deposition: MoCl₅ [molybdenum pentachloride] on a layer of the inhibitor aniline on bare W(110)", "layer": {"each_molecule_binds_by": "aniline → C₆H₆N* + ½ H₂", "molecules_in_the_full_cell": 4, "molecules_per_nm2": 2.7, "note": "The layer is taken as given here, whether or not it would form and last at a process's temperature."}, "notation": "A star marks what is bound to the surface, and an inhibitor's group is written as its formula in square brackets.", "series": [{"series": "Selective deposition: MoCl₅ [molybdenum pentachloride] on a layer of aniline on each surface", "what_changes": "the surface"}, {"series": "Selective deposition: each precursor on a layer of aniline on bare W(110)", "what_changes": "the precursor"}, {"series": "Selective deposition: MoCl₅ [molybdenum pentachloride] on a layer of each inhibitor on bare W(110)", "what_changes": "the inhibitor"}], "method": {"slab": "The slab was cut from the bulk crystal, with 4 atomic layers. The lowest 2 are held at the bulk's places. Its pattern was then repeated in a wider cell. Learned potentials proposed the layer's packing. For this record DFT relaxed all but the 42 held atoms of the slab's 136 (W₈₄C₂₄H₂₄N₄), in a periodic cell of 12.94 by 12.94 Å at 118° (1.48 nm²) that is 27.5 Å high. Those atoms and that height are the full layer's.", "dft": "Plane-wave PAW DFT, with a cutoff of 510 eV (around which the plane waves fade out), a 2×2 mesh of k-points shifted from Γ by 0.5 and 0.5 of a step, Gaussian smearing of 0.2 eV and a dipole correction. Each gas is one molecule in a box, at the same cutoff. Structures were converged on r²SCAN+rVV10's own forces, to 0.05 eV/Å, or at worst 0.1, unless a doubt says otherwise, by our optimiser, in which a learned potential only chooses the next point. Each energy is then a single point with a search for lower electronic states, magnetic ones included. The values in optB88-vdW and rev-vdW-DF2 are such single points on r²SCAN+rVV10's structures, and not those methods' own minima or saddles.", "search": "The structures were proposed by the potential PET-MAD (PET-MAD-S 1.6, learned from r²SCAN without spin), with D3(BJ) added. For binding, the whole precursor was dropped on the layer from up to 32 starts, and the lowest were briefly annealed with the layer. A reaction's own start counts as bound too, unless the potential's way in to it has a hump that would hinder it. A lower start behind such a hump is noted, or listed as a reaction if it binds by over 1.8 eV. Each search's energies count from the lowest, in DFT, of a few forms of the layer alone, among them any lower one that it had itself made. These reactions were searched, unless a note says otherwise: the sort that is fastest on the clean face and up to two others, at the roomiest places that the layer leaves, and the likeliest of a few sorts of attack on the inhibitor. For each, the precursor was lowered into the layer from up to 32 starts, held with its bonds half made, and annealed. The lowest structures were climbed to saddles, or scanned along those bonds. Where the top was low, the precursor was also drawn back out by stages, to look for a higher point on its way in. DFT then converged the best path's top and its products, but didn't follow the path between them. A saddle has a negative curvature in DFT along the reacting bonds, and may have soft unstable motions besides. Where none was reached, the top is a structure that springs held, without the springs' energy, which can lie above or below the true saddle. Where the way in has a top too, the values are for the one whose free energy at 500 K is estimated to be higher, and each rate takes whichever is higher by its own method and temperature. A second learned potential also annealed some of the best structures, and its structure is used where DFT found that clearly lower. A lower pose or path, or another reaction altogether, may exist.", "warnings": "The optimiser's points go through the program's interface for dynamics, which can warn of a trajectory's energy whenever the search jumps to an unrelated structure. A real change of electronic state at a given structure shows against its single point, and is then listed as a doubt.", "states": "All of these are r²SCAN+rVV10's, unless a key names another method. An atom's number is its place in the cell, and a bonded neighbour is any atom within about 1.3 times the sum of the covalent radii, which at a saddle can be a mere contact. Energies count from the surface before the step, with any arriving gas far away. Atoms' moments are Hirshfeld's. The dipole is the whole cell's, and is positive where its positive end is on top. The room above a site is the mean distance to the inhibitors' nearest heavy atom from points 1.5, 3 and 4.5 Å above it, each counted up to 6 Å. Positions are those of the precursor and the atoms that hold it, with the vacuum along +z.", "rates": "Rates are by transition-state theory, from each named method's energies on r²SCAN+rVV10's structures, with a value for each temperature. The spread is the range of the methods' logarithms. rev-vdW-DF2 and optB88-vdW are close kin, so their agreement shows little. Gases are ideal, with their translation, rigid rotation, symmetry number and spin. Vibrations from the clean face are r²SCAN+rVV10's harmonic ones for the same sort of state without the inhibitor, so they leave out any entropy that crowding takes. Estimated vibrations come from a rule of ours, which turns a gas's rigid motions into soft vibrations and is fitted to calculated ones, so their prefactors are only typical ones. On 919 calculated states, most of them outside that fit, it misses the free energy's thermal part by 12% on average (about 13-fold in a rate at 280 °C), and by far more with bulky ligands, so it's shifted to match a like calculated state where there is one. Every site is taken to cover 0.2 nm², to match the calculated one, to ignore its neighbours and to trap each molecule that strikes it while it's empty. Desorption follows from that by detailed balance. “At once” marks a constant over kT/h, about 10¹³ s⁻¹, where this theory fails and no spread is given. A reaction's rate is how fast an unreacted site is converted for good, if that were its only reaction. A product can fall back until its by-product leaves, or until a further step uses it up, which is assumed to take a second. Only the time that a site spends unreacted is counted, so a rate can exceed that step's. A reaction with no barrier, whose product lies below the bound molecule, is taken straight from the gas, with no wait as that molecule, so its rate is an upper limit. The rate includes the wait for a molecule, so it can't exceed the collisions, and methods that all reach that limit may still differ on the barrier. Tunnelling, other conformers and a weakly bound molecule's free gliding are left out, so the spread isn't the whole error. These are single steps on an ideal face, and not rates of growth."}, "known_errors": ["This method's transition states missed our check against measurements: r²SCAN+rVV10 put 18 of 19, mostly of small molecules on silicon and metals, lower against the gas than experiments do, and was off by 0.38 eV on average (76% of their mean size, or 3.7 decades in a rate at 250 °C), and rev-vdW-DF2 by 0.30 eV (59%). A second check judged r²SCAN+rVV10's mean errors by pass marks that we fixed beforehand. Its measurements are mostly of small molecules, and its desorptions mostly of weakly bound ones, near 200 K. The 55 free-energy barriers to desorption from metals were 22% off, mostly too high, which passes, but is no better than guessing one value for all (rev-vdW-DF2 was 30% off, mostly too low, and misses). Without Au and Ag r²SCAN+rVV10's error is 32%, which would miss. The 31 on bare oxides and graphite were 18% off, which passes (rev-vdW-DF2 was 29% off, and misses). The 20 prefactors of desorption were 1.5 decades off, mostly too high, which only just passes, but is no better than guessing one value for all. The 16 free-energy barriers to a first reaction on metals were 26% off, mostly too low, which misses (rev-vdW-DF2 was 26% off, mostly too low, and misses). The 14 free-energy barriers to a layer's decomposition on metals were 51% off, mostly too high, which misses, and is no better than guessing one value for all (rev-vdW-DF2 was 50% off, and misses). The worst was four times too high, in a perfect layer that left its fragments no free site, and 3 more layers gave no value. The 10 chances that a precursor reacts at a collision were 4.2 decades off, too high in 8, which misses, and is no better than guessing one value for all (rev-vdW-DF2 was 4.0 decades off, too high in 8, and misses). About half of those references are our estimates from the dose that saturates a face, whereas the calculation is for its best site. The 12 chances that H₂ or CH₄ reacts at a collision with a metal were 1.6 decades off, too high in 12, which passes (rev-vdW-DF2 was 1.0 decades off, too high in 10, and passes). The 43 full layers' densities were 27% off, which misses. On metals the outcome was right for 42 of 43 molecules that react on heating, and 18 of 27 that leave whole, which misses. Another 5 of its slowest cases hadn't ended. No rate was checked for a precursor of Mo, Ru or Hf, on a native oxide, or for any precursor on a layer.", "The layer is one packing in a small periodic cell, on an ideal slab, and a missing molecule repeats in every cell. A real layer has a range of gaps, and boundaries and dirt, and can spread aside to make room. A co-reactant can also change it, as by hydrolysing a silane's remaining ligands. So these numbers don't say whether a real film grows. No barrier in a layer has been checked against a measurement.", "Forty cases on layers were searched again, from another seed and with twice the effort. In r²SCAN+rVV10, 76 bound states moved by 0.06 eV on average (5% of the binding), and three were lower by 0.2 to 0.9 eV. 126 reactions' tops moved by 0.15 eV (13% of their mean distance from the gas's level): 12 were lower by 0.2 to 1.3 eV, and 14 higher by 0.2 to 1.0. So the fastest rate at 250 °C moved over a hundredfold on 17 of 75 faces. Both searches share their potentials and their rules for sites, and can miss the same path.", "Outside the rates, energies are electronic ones, extrapolated to no smearing, with no zero-point, thermal or entropy terms and no spin–orbit coupling. They hold for this slab and coverage, and the slab's size wasn't varied for this case.", "These are calculated steps on ideal slabs, and no forecast of whether or where a film grows, even where the methods agree. A rule that we built on such steps called 22 of 50 published cases of selective deposition rightly (44%), where always saying “no selectivity” gets 25."], "on_the_full_layer": {"the_layer_alone": {"room_above_the_roomiest_site_Å": 2.6, "work_function_eV": 3.13, "dipole_e_Å": 1.58}, "binding": {"doubts": ["Some of these results are doubtful; see the notes after them."], "value": {"quantity": "adsorption energy of the whole precursor, which is negative where it binds", "eV": {"r²SCAN+rVV10": -3.64, "optB88-vdW": -3.86, "rev-vdW-DF2": -3.38}, "agreement": "The slab's 3 methods with dispersion agree on the sign, and span 0.48 eV, or 13% of r²SCAN+rVV10's value."}, "held_by": "bonding of its Mo to the face's W, bonding of its Cl to the face's W and hydrogen bonding of its Cl to an inhibitor's H", "shortest_distances_Å": {"its Cl to the face's W": 2.46, "its Mo to the face's W": 2.69}, "height_of_its_Mo_above_the_undisturbed_layer's_highest_heavy_atom_Å": -2.6, "bader_charge_of_the_bound_molecule_e": -2.01, "notes_on_the_results": {"doubts": ["The search moved inhibitors by up to 3.5 Å across the face, and the energies include that. No barrier to those moves was calculated, so the layer may block more than this shows."]}}, "reactions": [{"sort": "scission of its Mo–Cl bond", "equation": "MoCl₅ → MoCl₄* + Cl*, where the product has changes beyond this equation (1 more Cl parted from the Mo)"}, {"sort": "the reaction of a pose as DFT relaxed it", "equation": "MoCl₅ → its products* (Mo–Cl parted)", "outcome": "A pose that the learned potential had reached from the gas, with springs keeping the precursor whole, reacted as DFT relaxed it. No barrier before that pose was searched for.", "doubts": ["Some of these results are doubtful; see the notes after them."], "values": [{"quantity": "reaction energy with all the products on the surface, from the layer and the gas apart", "eV": {"r²SCAN+rVV10": -2.42, "optB88-vdW": -2.05, "rev-vdW-DF2": -1.84}, "agreement": "The slab's 3 methods with dispersion agree on the sign, and span 0.58 eV, or 24% of r²SCAN+rVV10's value."}], "states": [{"state": "the products on the surface", "energy_eV": -2.42, "height_of_its_Mo_above_the_undisturbed_layer's_highest_heavy_atom_Å": 0.8, "bonded_neighbours_Å": {"Mo137": "Cl139 2.26, Cl142 2.28, Cl138 2.31, Cl141 2.32"}, "bader_charges_e": {"Mo137": 1.73}, "moments_muB": {"cell": 2.5, "Mo137": 2.0}, "work_function_eV": 4.69, "dipole_e_Å": 0.29}], "notes_on_the_results": {"doubts": ["Its product has a MoCl₄ with no bond to the face or the layer. Whether that would stay wasn't calculated."]}}], "not_searched": ["No further reaction was searched, since in the learned potential the precursor reacts freely with the face itself."], "note_on_the_rates": "The bound precursor hardly leaves at these temperatures, so its metal is taken up however slowly it then reacts.", "rates": {"celsius": [250, 400, 550], "gas_pressure_Pa": 10, "log10_collisions_with_a_site_per_second": [4.1, 4.1, 4.0], "the_whole_molecule": {"vibrations": "estimated", "entropy_of_adsorption_J_per_mol_K_at_400_C_and_1_bar": -207, "desorption": {"log10_prefactor_per_second_at_400_C": 18.7, "arrhenius_activation_energy_eV_at_400_C": {"r²SCAN+rVV10": 3.56, "rev-vdW-DF2": 3.3, "optB88-vdW": 3.78}, "log10_rate_constant_per_second": {"r²SCAN+rVV10": [-15.6, -8.0, -3.1], "rev-vdW-DF2": [-13.2, -6.1, -1.6], "optB88-vdW": [-17.7, -9.6, -4.5], "spread": [4.5, 3.5, 2.9]}}, "log10_share_of_sites_taken_if_it_did_not_react": {"r²SCAN+rVV10": [0.0, 0.0, 0.0], "rev-vdW-DF2": [0.0, 0.0, 0.0], "optB88-vdW": [0.0, 0.0, 0.0], "spread": [0.0, 0.0, 0.0]}}, "reactions": [{"equation": "MoCl₅ → MoCl₄* + Cl*, where the product has changes beyond this equation (1 more Cl parted from the Mo)"}, {"equation": "MoCl₅ → its products* (Mo–Cl parted)", "note": "No barrier was found on the path to its product. By r²SCAN+rVV10 at 250 °C its product mostly falls back, so its rate rests on the assumed further step, and would be higher if that is quicker.", "vibrations": "estimated", "log10_rate_per_site_per_second_if_it_were_the_only_reaction": {"r²SCAN+rVV10": [-11.3, -8.6, -6.8], "rev-vdW-DF2": [-14.4, -11.0, -8.8], "optB88-vdW": [-17.0, -13.0, -10.4], "spread": [5.7, 4.4, 3.6]}}]}}, "on_the_layer_with_one_molecule_missing": {"the_layer_alone": {"room_above_the_roomiest_site_Å": 4.0, "work_function_eV": 3.25, "dipole_e_Å": 1.47}, "binding": {"value": {"quantity": "adsorption energy of the whole precursor, which is negative where it binds", "eV": {"r²SCAN+rVV10": -5.21, "optB88-vdW": -4.56, "rev-vdW-DF2": -4.66}, "agreement": "The slab's 3 methods with dispersion agree on the sign, and span 0.65 eV, or 12% of r²SCAN+rVV10's value."}, "held_by": "bonding of its Mo to the face's W, bonding of its Cl to the face's W and hydrogen bonding of its Cl to an inhibitor's H", "shortest_distances_Å": {"its Cl to the face's W": 2.46, "its Mo to the face's W": 2.74}, "height_of_its_Mo_above_the_undisturbed_layer's_highest_heavy_atom_Å": 0.0, "bader_charge_of_the_bound_molecule_e": -1.8}, "reactions": [{"sort": "scission of its Mo–Cl bond", "equation": "MoCl₅ → MoCl₄* + Cl*", "outcome": "Its products didn't keep their bonds as DFT relaxed them."}, {"sort": "the reaction of a pose as DFT relaxed it", "equation": "MoCl₅ → its products* (Mo–Cl parted)", "outcome": "A pose that the learned potential had reached from the gas, with springs keeping the precursor whole, reacted as DFT relaxed it. No barrier before that pose was searched for.", "values": [{"quantity": "reaction energy with all the products on the surface, from the layer and the gas apart", "eV": {"r²SCAN+rVV10": -5.76, "optB88-vdW": -5.08, "rev-vdW-DF2": -5.16}, "agreement": "The slab's 3 methods with dispersion agree on the sign, and span 0.68 eV, or 12% of r²SCAN+rVV10's value."}], "states": [{"state": "the products on the surface", "energy_eV": -5.76, "height_of_its_Mo_above_the_undisturbed_layer's_highest_heavy_atom_Å": 0.0, "bonded_neighbours_Å": {"Mo124": "Cl125 2.38, Cl128 2.39, Cl129 2.39, Cl127 2.43, Cl126 2.93, W77 2.67, W78 2.95, W82 3.07"}, "bader_charges_e": {"Mo124": 1.17}, "moments_muB": {"cell": 0.99, "Mo124": 1.01}, "work_function_eV": 4.27, "dipole_e_Å": 0.63}], "positions_Å": {"the products on the surface": "W66 -0.55 8.26 12.67; W73 -5.43 3.22 12.78; W76 -2.70 1.66 12.60; W77 -2.88 4.44 12.76; W78 -3.17 7.15 12.74; W82 -0.45 5.49 12.64; Mo124 -2.28 5.60 15.09; Cl125 -3.91 5.30 16.80; Cl126 -3.53 2.99 14.59; Cl127 -0.98 4.13 16.52; Cl128 -0.16 6.65 14.81; Cl129 -3.06 7.86 15.12"}}], "not_searched": ["No further reaction was searched, since in the learned potential the precursor reacts freely with the face itself."], "note_on_the_rates": "The bound precursor hardly leaves at these temperatures, so its metal is taken up however slowly it then reacts.", "rates": {"celsius": [250, 400, 550], "gas_pressure_Pa": 10, "log10_collisions_with_a_site_per_second": [4.1, 4.1, 4.0], "the_whole_molecule": {"vibrations": "estimated", "entropy_of_adsorption_J_per_mol_K_at_400_C_and_1_bar": -207, "desorption": {"log10_prefactor_per_second_at_400_C": 18.7, "arrhenius_activation_energy_eV_at_400_C": {"r²SCAN+rVV10": 5.13, "rev-vdW-DF2": 4.57, "optB88-vdW": 4.48}, "log10_rate_constant_per_second": {"r²SCAN+rVV10": [-30.8, -19.7, -12.7], "rev-vdW-DF2": [-25.4, -15.6, -9.3], "optB88-vdW": [-24.5, -14.9, -8.8], "spread": [6.3, 4.8, 3.9]}}, "log10_share_of_sites_taken_if_it_did_not_react": {"r²SCAN+rVV10": [0.0, 0.0, 0.0], "rev-vdW-DF2": [0.0, 0.0, 0.0], "optB88-vdW": [0.0, 0.0, 0.0], "spread": [0.0, 0.0, 0.0]}}, "reactions": [{"equation": "MoCl₅ → its products* (Mo–Cl parted)", "note": "No barrier was found on the path to its product, so its rate is an upper limit.", "vibrations": "estimated", "log10_chance_that_a_colliding_molecule_reacts_before_it_leaves": {"r²SCAN+rVV10": [0.0, 0.0, 0.0], "rev-vdW-DF2": [0.0, 0.0, 0.0], "optB88-vdW": [0.0, 0.0, 0.0], "spread": [0.0, 0.0, 0.0]}, "log10_rate_per_site_per_second": {"r²SCAN+rVV10": [4.1, 4.1, 4.0], "rev-vdW-DF2": [4.1, 4.1, 4.0], "optB88-vdW": [4.1, 4.1, 4.0], "spread": [0.0, 0.0, 0.0]}}]}}, "run_times": ["annealing of the layer with the learned potential PET-MAD and D3(BJ), 2 runs (123 to 136 atoms): 211 to 296 s each on 16 vCPUs (AMD EPYC, Intel Xeon).", "search for the precursor's poses on the layer with the learned potential PET-MAD and D3(BJ), 2 runs (129 to 142 atoms): 490 to 774 s each on 16 vCPUs (AMD EPYC).", "search for the precursor's reaction in the layer with the learned potential PET-MAD and D3(BJ), 2 runs (129 to 142 atoms): 1,766 to 1,910 s each on 16 vCPUs (AMD EPYC, Intel Xeon).", "r²SCAN+rVV10 relaxation of a molecule in the DFT code, with the learned potential PET-MAD choosing the steps (6 atoms): 102 s on 8 vCPUs (AMD EPYC).", "r²SCAN+rVV10 single point of a molecule in the DFT code, with a search for lower electronic states (6 atoms): 49 s on 8 vCPUs (AMD EPYC).", "r²SCAN+rVV10 relaxation, with the learned potential PET-MAD choosing the steps, 8 runs (129 to 142 atoms): 457 to 1,351 s each on 32 vCPUs (AMD EPYC, Intel Xeon).", "anneals by molecular dynamics, and relaxations with a learned potential, and not DFT, 4 runs (129 to 142 atoms): 151 to 168 s each on one shared H100.", "r²SCAN+rVV10 single point, with a search for lower electronic states, 8 runs (129 to 142 atoms): 272 to 1,002 s each on 32 vCPUs (AMD EPYC, Intel Xeon).", "r²SCAN+rVV10 relaxation, with the learned potential PET-MAD choosing the steps, 3 runs (123 to 136 atoms): 40 to 521 s each on 16 vCPUs (AMD EPYC).", "r²SCAN+rVV10 single point, with a search for lower electronic states, 2 runs (123 to 136 atoms): 584 to 814 s each on 16 vCPUs (AMD EPYC).", "r²SCAN+rVV10 search for a saddle in the DFT code, with the learned potential PET-MAD choosing the steps, 4 runs (129 to 142 atoms): 1,674 to 4,774 s each on 32 vCPUs (AMD EPYC, Intel Xeon).", "rev-vdW-DF2 single point, with a search for lower electronic states, 2 runs (123 to 136 atoms): 1,110 to 1,400 s each on 16 vCPUs (Intel Xeon).", "optB88-vdW single point, with a search for lower electronic states, 2 runs (123 to 136 atoms): 488 to 503 s each on 16 vCPUs (AMD EPYC, Intel Xeon).", "rev-vdW-DF2 single point of a molecule in the DFT code, with a search for lower electronic states (6 atoms): 35 s on 8 vCPUs (AMD EPYC).", "optB88-vdW single point of a molecule in the DFT code, with a search for lower electronic states (6 atoms): 52 s on 8 vCPUs (AMD EPYC).", "rev-vdW-DF2 single point, with a search for lower electronic states, 8 runs (129 to 142 atoms): 225 to 732 s each on 32 vCPUs (AMD EPYC, Intel Xeon).", "optB88-vdW single point, with a search for lower electronic states, 8 runs (129 to 142 atoms): 189 to 464 s each on 32 vCPUs (AMD EPYC, Intel Xeon)."]}